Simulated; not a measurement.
{"formula": "NdPO4", "space_group": "P2_1/c", "property": "the elastic constants, and the bulk, shear and Young's moduli", "method": {"name": "small strains, starting from the crystal as relaxed in vdW-DF-cx", "program": "VASP 6.6.1", "run_in": "vdW-DF-cx", "as_run": ["VASP strained the relaxed crystal, in vdW-DF-cx."], "in_general": "The cell is strained slightly along each independent direction, its atoms are relaxed, and the elastic constants are read from the stresses, in the ground state's own method and magnetic order. The moduli are Hill's means for a dense polycrystal at 0 K. They say how a perfect crystal gives at first, and nothing of when it yields or breaks. Our DFT code, VASP or ABINIT gives the forces and stresses, and our own scripts fit the constants to them. Outside our DFT code they also relax the atoms, and they correct VASP's stress for its cutoff.", "caveats": ["Our PAW files hold the 4f electrons of Nd in the core, as those of a trivalent ion, so its 4f moments and levels are left out unless a method treats that shell by name."]}, "notes": ["VASP strained the relaxed crystal, in vdW-DF-cx."], "structure": {"cell": {"a": 6.392, "b": 6.963, "c": 8.133, "beta": 126.26}, "sites": [["Nd", "4e", 0.1807, 0.1576, 0.2816], ["P", "4e", 0.3108, 0.6629, 0.1969], ["O", "4e", 0.1162, 0.6657, 0.6179], ["O", "4e", 0.1921, 0.5042, 0.2516], ["O", "4e", 0.3363, 0.6063, 0.025], ["O", "4e", 0.4086, 0.2131, 0.1237]], "relaxed_in": "vdW-DF-cx", "starting_structure": "a measured one from the Crystallography Open Database"}, "values": {"bulk_modulus_in_GPa": 125, "shear_modulus_in_GPa": 62, "Young's_modulus_in_GPa": 159}, "notes_on_the_results": {"notes": ["Elastic constants in GPa (atoms relaxed under strains of about 1%, x along a and y in the plane of a and b): C₁₁ = 271, C₁₂ = 69.9, C₁₃ = 73.0, C₂₂ = 235, C₂₃ = 73.4, C₃₃ = 205, C₄₄ = 56.5, C₅₅ = 51.0, C₆₆ = 53.1, C₁₅ = −0.2, C₂₅ = −19.2, C₃₅ = −15.8, C₄₆ = −15.1.", "A polycrystal, by Hill's mean: bulk modulus 125 GPa, shear modulus 61.9 GPa, Young's modulus 159 GPa, Poisson's ratio 0.29."]}, "run_times": {"this_calculation": ["The learned potential PET-OMat, finite-difference Hessian to precondition DFT's relaxation, 9 runs (24 atoms): 12 to 16 s each on 4 vCPUs (AMD EPYC), summing to 2.2 min.", "VASP, vdW-DF-cx relaxation in a fixed cell for the elastic constants, 9 runs (24 atoms, 72 k-points): from 2.5 min (2 steps) to 11 min (3 steps) on 32 vCPUs, summing to 54 min.", "Together these used 29 vCPU-hours."]}}